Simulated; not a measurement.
{"formula": "BaTiV2O8", "space_group": "P-3m1", "property": "vacancy", "of": {"defect": "O vacancy", "site": ["O", "2d", "1/3", "2/3", 0.029], "charge": 0}, "method": {"name": "r²SCAN supercell, relaxed in a fixed cell", "program": "dft", "known_error": "In 25 pure metals the vacancy's energy was 0.3 eV from the measured one on average and up to 1.1 eV off, and O's in twelve oxides 0.8 eV and up to 1.9; no alloy or metallic compound was checked, and of magnetic compounds only two oxides, whose O vacancies were 0.3 and 0.9 eV too high."}, "notes": ["Those differ slightly, which adds to the error of any difference between the runs, and can by itself fail a check.", "It is in a supercell of 96 atoms that repeats every 11.0 Å.", "In the compound the chemical potential of O is at most its element's, and wherever it is lower, the vacancy costs less by as much.", "This functional tends to spread electrons that may really be localised, with a distortion and a deep level, and no starting structure was made to localise a single one.", "Only the neutral defect was calculated, though in a crystal with a gap a charged one may cost less.", "An element's sites are numbered in the order in which the structure lists them.", "The remaining notes are on the crystal's structure and ground state.", "In our tests on thirteen oxides of pentavalent V, the gap in r²SCAN was from 13% narrower than the measured one to 30% wider, and more often wider."], "values": {"formation_energy_with_its_atom_put_in_its_element_eV": 4.63, "the_same_with_no_atom_moved_eV": 5.26, "element_as": "O₂ molecules", "change_of_net_moment_muB": null}, "structure": {"cell": {"a": 5.505, "c": 7.115}, "sites": [["Ba", "1a", 0, 0, 0], ["Ti", "1b", 0, 0, 0.5], ["V", "2d", "1/3", "2/3", 0.2603], ["O", "2d", "1/3", "2/3", 0.029], ["O", "6i", 0.1607, 0.8393, 0.3331]], "relaxed_in": "r²SCAN", "starting_structure": "a calculated one, made by putting other elements into a structure from the Materials Project or the Crystallography Open Database and relaxing it with the learned potential PET-OMat"}, "ground_state": {"method": "r²SCAN", "program": "dft", "energy_above_hull_meV_per_atom": 0, "magnetic_order": "none"}, "notes_on_the_results": {"notes": ["Of the sites that DFT relaxed, the cheapest is O1.", "Relaxing moves the nearest atom, V, by 0.17 Å outwards.", "It has a moment of 1.63 μB. This cell's electrons don't divide between the spins in whole numbers, as a lone defect's would, so its moment is unsure. The crystal's gap in r²SCAN is 2.67 eV, and the vacancy leaves 1.0 electrons in it, about 1.0 eV above the valence band, and 1.0 electrons in the conduction band or near it. Electrons or holes crowd the band of so small a cell, and an estimate of that, 0.06 eV, has been taken off the energy. Even so, the vacancy's energy can lie 0.5 eV from a lone one's.", "One Ba lies 9.4 Å away, about as far as the supercell reaches, yet its bond to one O, which is 9.0 Å from the defect, goes from 3.19 to 3.01 Å. So the distortion may be that of the defect and its copies together, and a lone one's may differ. A learned potential (PET-OMat) finds the crystal itself ready to distort, which may be its own error, so DFT started from the undistorted crystal. Other minima weren't looked for, and one may be lower. A single point with spin on the lowest form without it kept its moment, but lay higher, so that form was also relaxed with spin. That gave the lowest form. Such a starting structure might lower another site too. Such a search can miss a still lower form. Also relaxed: O1 from the undistorted crystal, 0.14 eV higher (its largest move is V's 0.46 Å and its highest filled level lies about 2.5 eV above the valence band); O2, 0.46 eV higher (its largest move is O's 0.86 Å, its shortest new contact is Ba–O at 2.75 Å and its highest filled level lies about 2.4 eV above the valence band). Part of that comparison is only on the relaxation's coarser k-points."]}, "run_times": {"this_property": ["The learned potential PET-OMat, relaxations of a supercell with a vacancy (95 atoms, 2 defect positions): 3.9 min on 16 vCPUs (AMD EPYC).", "r²SCAN relaxation in a fixed cell, 2 runs (95 atoms, 9 k-points): 73 s (9 steps) and 81 s (8 steps) on 16 vCPUs (AMD EPYC).", "r²SCAN single point, 6 runs (95 atoms, 9 k-points, spin-polarised): 2.2 to 8.6 min each on 16 vCPUs, summing to 30 min.", "r²SCAN single point, 4 runs (95 atoms): from 28 s (9 k-points) to 59 s (9 k-points, spin-polarised) on 16 vCPUs (AMD EPYC), summing to 3.0 min.", "r²SCAN single point, 2 runs (12 atoms): 6 s (144 k-points) and 6 s (72 k-points) on 4 vCPUs (AMD EPYC).", "r²SCAN relaxation in a fixed cell, 2 runs (95 atoms, 9 k-points, spin-polarised): 61 s (2 steps) and 2.3 min (9 steps) on 16 vCPUs (Intel Xeon).", "r²SCAN relaxation in a fixed cell (96 atoms, 9 k-points, 6 steps): 2.7 min on 4 vCPUs (Intel Xeon).", "r²SCAN single point, 3 runs (95 atoms, spin-polarised): from 2.6 min (9 k-points) to 7.2 min (18 k-points) on 4 vCPUs (Intel Xeon), summing to 14 min.", "Together these used 13 vCPU-hours.", "Its runs, timed or not, include those on the perfect crystal, but not any shared ones behind its element's energy."]}}